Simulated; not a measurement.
{"formula": "SrNb2F11", "space_group": "Ibam", "property": "orbital make-up of the electronic states", "method": {"name": "r²SCAN, with Löwdin's projections of the states", "program": "our DFT code", "known_error": "In our tests on 61 crystals, our DFT code and VASP agreed within 0.05 eV on a centre and 1 point on a share nine times in ten, but another choice of orbitals often changes a share by 10 to 60% of itself, and typically moves a centre by 0.1 eV, or by 0.3 for an early metal's d and 0.7 for a metal's p."}, "notes": ["Our DFT code projects the states on free atoms' orbitals, made orthogonal by Löwdin's method, and our own script averages over energy, so counts and shares are approximate.", "A shell's centre is the mean energy of the middle 80% of its filled states, over all its element's atoms, and its marks are the means around their 10% and 90% points. Its count includes its share of the bonds, so a formally empty shell has one too.", "What a shell has below the lowest energy that is counted, as in the 2s bands of N, O and F, is left out, so its count can be short.", "Energies are from the Fermi level, and states are counted down to −12 eV. A shell may have gaps between its marks, so its centre is a mean and needn't be a level. Weight in a distant band can pull a mark far out, and the centre too.", "Densities of states are of both spins, and are converged to about 5%, except beside narrow peaks and in dips. Those at the Fermi level are averaged over about 0.1 eV, so beside a steep edge they take in its tail.", "The rest of the states lies in shells that aren't named, such as most elements' outer s, or in no orbital, as between the atoms. Most metals' empty p shells aren't projected on, so their neighbours' counts and shares take in part of that weight.", "The empty d shell of Sr is projected on for the shares, and not for the counts.", "The d shell of Sr is wide enough to take in part of the neighbours' states, so its weight at the Fermi level can be too high.", "The remaining notes are on the crystal's structure and ground state.", "Without a U, r²SCAN can turn an insulating oxide or halide with moments into a metal.", "r²SCAN can give a metal moments that are too large, or that the real one lacks, and can choose the wrong order."], "caution": "The crystal's structure or ground state is in some doubt; see the notes after the results.", "values": {"filled_shells": {"Nb 4d": {"electrons_per_atom": 2.3, "centre_eV": -7.44, "lower_mark_eV": -9.3, "upper_mark_eV": -0.6}, "F 2p": {"electrons_per_atom": 5.5, "centre_eV": -6.69, "lower_mark_eV": -8.6, "upper_mark_eV": -5.4}}, "states_at_the_fermi_level_per_eV_per_atom": 0.087, "mean_states_per_eV_per_atom_in_ranges_from_the_fermi_level": {"−1.5 to 0 eV": 0.048, "−0.3 to 0 eV": 0.15, "0 to 0.3 eV": 0.22, "0 to 1.5 eV": 0.38}, "shares_at_the_fermi_level_percent": {"Nb 4d": 73, "F 2p": 21, "the rest": 5}, "states_at_the_fermi_level_per_eV_per_atom_of_its_element": {"Sr 4d": 0.006, "Nb 4d": 0.45, "F 2p": 0.024}}, "structure": {"cell": {"a": 7.682, "b": 10.006, "c": 11.189}, "sites": [["Sr", "4a", 0, 0, 0.25], ["Nb", "8j", 0.1315, 0.3202, 0], ["F", "4d", 0.5, 0, 0], ["F", "8j", 0.135, 0.7166, 0], ["F", "16k", 0.0971, 0.1926, 0.1284], ["F", "16k", 0.2445, 0.0764, 0.3801]], "relaxed_in": "r²SCAN", "starting_structure": "a calculated one from the Alexandria database"}, "ground_state": {"method": "r²SCAN", "program": "our DFT code", "energy_above_hull_meV_per_atom": 29, "magnetic_order": "ferromagnetic", "kind_of_order_is_decided_in_this_method": false}, "notes_on_the_results": {"notes": ["Within 1.5 eV of the Fermi level the density of states, per eV and atom and averaged over about 0.1 eV, is highest (0.66) at +1.00 eV. It stays above half of that from +0.53 to +1.13 eV. Unaveraged, it is under 0.002, as in a gap or a very light band, from about −5.07 to −0.53 eV.", "The remaining notes are on the crystal's structure and ground state.", "The magnetic order is undecided, since the lowest states are too close to rank with confidence."]}, "run_times": {"this_property": ["Our DFT code, r²SCAN single point with density of states, 2 runs (28 atoms, 6×6×6 k-mesh, 11×11×11 k-mesh for the density of states, spin-polarised): 3.8 to 3.9 min each on 16 vCPUs (AMD EPYC).", "Of these, the runs added for the analysis of the shells (methods run: r²SCAN) used 63 vCPU-minutes.", "Of these, the runs added for the analysis of the Fermi level (methods run: r²SCAN) used 60 vCPU-minutes.", "A calculation may also rest on runs that weren't added for it."]}}